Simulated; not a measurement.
{"formula": "Fe4Pt5Al", "space_group": "P4/mmm", "property": "magnetic moments under pressure", "method": {"name": "r²SCAN, from cells of slightly less and more volume with the shape and atoms relaxed, at 0 K", "program": "dft", "known_error": "In our tests of r²SCAN on three strongly magnetic metals, the net moment's fall with pressure was within 12% of the measured one in two of them, but three times too small in YFe₂, and in 29 crystals whose d ln m/d ln V was 1 or more, another meta-GGA found no magnetic order in half, and typically differed by a factor of two in the rest."}, "notes": ["The values leave out spin–orbit coupling.", "The remaining notes are on the crystal's structure and ground state.", "r²SCAN puts the magnetic metals Cr, Fe and Co too low in energy beside many of their compounds, so one that has been made can seem unstable, most of all where that element is among its competing phases.", "r²SCAN can give a metal moments that are too large, or that the real one lacks, and can choose the wrong order."], "caution": "The crystal's structure or ground state is in some doubt; see the notes after the results.", "values": {"log_moment_slope_with_log_volume": 0.33, "hydrostatic_bulk_modulus_GPa": 214}, "structure": {"cell": {"a": 2.764, "c": 18.318}, "sites": [["Fe", "2g", 0, 0, 0.1004], ["Fe", "2g", 0, 0, 0.3007], ["Pt", "1c", 0.5, 0.5, 0], ["Pt", "2h", 0.5, 0.5, 0.201], ["Pt", "2h", 0.5, 0.5, 0.4056], ["Al", "1b", 0, 0, 0.5]], "relaxed_in": "r²SCAN", "starting_structure": "a calculated one from the Alexandria database"}, "ground_state": {"method": "r²SCAN", "program": "dft", "energy_above_hull_meV_per_atom": 11, "magnetic_order": "ferromagnetic", "kind_of_order_is_decided_in_this_method": false}, "notes_on_the_results": {"notes": ["With 2% less and more volume (steps of 0.02 in ln V), and the shape and atoms relaxed, in the same magnetic order, the pressure changes by +4.49 and −4.08 GPa, which is a bulk modulus of 214 GPa. Each 1% of volume changes a by 0.32% and c by 0.35%.", "The integral of the spin density's size, which is 1.57 μB per atom, changes by −0.69% when squeezed and by +0.63% when stretched, so d ln m/d ln V is 0.33. The net moment changes by −0.080 and +0.070 μB per formula unit.", "The remaining notes are on the crystal's structure and ground state.", "The magnetic order is undecided, since the lowest states are too close to rank with confidence."]}, "run_times": {"this_property": ["r²SCAN relaxation in a fixed cell, 7 runs (10 atoms, 676 k-points, spin-polarised): from 12 s (1 step) to 37 s (4 steps) on 16 vCPUs, summing to 3.1 min."]}}